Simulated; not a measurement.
{"formula": "KMnO4", "space_group": "Pnma", "property": "electric field gradients and quadrupole couplings", "method": {"name": "r²SCAN", "program": "dft", "known_error": "In our tests on 74 crystals, 83 quadrupole couplings of various elements lay typically 10% from the measured ones, and within 25% four times in five, though small ones can be far off."}, "notes": ["The gradients are for atoms at rest. Vzz is the tensor's principal value of largest size. A coupling is the size of eQVzz/h, for the isotope's tabulated quadrupole moment Q (Stone, IAEA, INDC(NDS)-0833, 2021). A site's number counts its element's sites in the structure's order.", "The remaining notes are on the crystal's structure and ground state.", "The gap in r²SCAN is typically 20 to 30% too narrow, by our tests."], "caution": "The crystal's structure or ground state is in some doubt; see the notes after the results.", "structure": {"cell": {"a": 9.037, "b": 5.649, "c": 7.361}, "sites": [["K", "4c", 0.1816, 0.25, 0.1572], ["Mn", "4c", 0.0628, 0.25, 0.6923], ["O", "4c", 0.1877, 0.25, 0.5397], ["O", "4c", 0.403, 0.25, 0.8981], ["O", "8d", 0.0811, 0.0194, 0.8163]], "relaxed_in": "r²SCAN", "starting_structure": "a calculated one from the Materials Project"}, "values": {"sites": {"K": {"Vzz_1e21_V_per_m2": 1.29, "asymmetry": 0.57, "isotope": "39K", "quadrupole_coupling_size_MHz": 1.88, "highest_NQR_line_MHz": 0.989}, "Mn": {"Vzz_1e21_V_per_m2": -0.34, "asymmetry": 0.01, "Vzz_axis": "at 31° to its shortest bond (to O)", "isotope": "55Mn", "quadrupole_coupling_size_MHz": 2.68, "highest_NQR_line_MHz": 0.803}, "O1": {"Vzz_1e21_V_per_m2": 4.9, "asymmetry": 0.11, "isotope": "17O", "quadrupole_coupling_size_MHz": 3.03, "highest_NQR_line_MHz": 0.907}, "O2": {"Vzz_1e21_V_per_m2": 4.69, "asymmetry": 0.08, "isotope": "17O", "quadrupole_coupling_size_MHz": 2.91, "highest_NQR_line_MHz": 0.871}, "O3": {"Vzz_1e21_V_per_m2": 5.33, "asymmetry": 0.14, "isotope": "17O", "quadrupole_coupling_size_MHz": 3.3, "highest_NQR_line_MHz": 0.986}}}, "measured": ["The measured quadrupole coupling of its Mn atoms is 1.95 MHz, for ⁵⁵Mn, at 153 K, by nuclear magnetic resonance, on a powder (Schurko et al., The Journal of Physical Chemistry A, 2001)."], "ground_state": {"method": "r²SCAN", "program": "dft", "energy_above_hull_meV_per_atom": 25, "magnetic_order": "none"}, "notes_on_the_results": {"notes": ["Among the atoms of Mn, Vzz lies along 2 different directions.", "By Löwdin's projections, Mn's d orbitals hold 5.17 electrons, and dxy + dx²−y² − (dxz + dyz)/2 − dz² is 0.00, with z along the axis of Vzz. These counts move charge from anions to cations, so they compare only between sites with like neighbours, and to about 0.03 electron. A positive imbalance makes Vzz more positive, but uneven p orbitals, which aren't counted, often outweigh it.", "The remaining notes are on the crystal's structure and ground state.", "The crystal's relaxation moved far from the starting structure."]}, "run_times": {"this_property": ["r²SCAN single point with electric field gradients (24 atoms, 96 k-points): 31 s on 4 vCPUs (AMD EPYC).", "r²SCAN single point (24 atoms, 96 k-points): 35 s on 4 vCPUs (AMD EPYC).", "Together these used 4.4 vCPU-minutes."]}}